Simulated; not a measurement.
{"material": "amorphous Ti₀.₈Hf₀.₂O₂ on monolayer MoS₂", "family": "amorphous insulators on monolayer channels", "design": {"channel": "MoS2", "host": "Ti", "guest": "Hf", "share": 0.2, "nitrogen": 0}, "what": "one periodic stack of amorphous Ti₀.₈Hf₀.₂O₂ and monolayer MoS₂, with two interfaces", "formula": "Hf8Mo12Ti32H8O84S24", "method": "A stack is periodic, with one perfect trigonal prismatic sheet of 12 formula units between the two faces of a film of the insulator. The film was melted and quenched alone by the learned potential PET-MAD, with every mass set to 25 u, and four hydrogens on each face, which extra anions balance (two H₂O in an oxide). Restraints kept it within 21 Å, the anions apart, and each hydrogen on an anion near its face. That potential, with D3's dispersion, laid the sheet on the film and set the stack's height. Then r²SCAN+rVV10 relaxed its atoms for up to about eight steps at Γ, and r²SCAN at one other k-point lined up the sheet and the film's middle by the potentials at their atoms. The insulator's edges are medians over 6 cells of the glass alone, which PET-MAD quenched and r²SCAN relaxed. They are from PBE0 with 1/ε∞ of exact exchange, in one snapshot of PET-MAD's zero-point and 300 K vibrations. The sheet is cut from the 2H crystal, as r²SCAN+rVV10 relaxes that. Its edges are the free sheet's in HSE06, each moved as spin–orbit coupling moves r²SCAN's. The code is our DFT code, but for the crystal, the spin–orbit shifts and the glass's ε∞, which are VASP's.", "check_against_measurements": {"summary": "This method failed its check, against 20 barriers for holes by photoemission on MoS₂ and WS₂ of one or more layers. A change of insulator was 1.31 eV off (root mean square), where 0.5 was allowed and predicting no change gives 1.28. The values were 1.0 eV off, and the worst, one each of TiO₂ and ZnO, 2.5 eV. Three changes of channel on silica were 0.95 eV off, against 0.57. Six conduction edges by internal photoemission were from 0.4 eV too low to 1.4 eV too high. These figures are from before hydrogen was tethered to the anions in the melt. The channel's gap, which the barrier for electrons subtracts, is unchecked, as are the density, the permittivity and the bonds.", "properties": {}}, "caveats": ["The barriers rest on the dipoles of the film's faces, which the potential and the assumed amount of hydrogen set, and the standard errors leave that out. The potential feels no long-range field, and nothing keeps a film unpolarised. So a stack's barriers are for the film's middle, between faces whose own can differ by 2 eV. An insulator that is grown on a sheet may meet it quite differently, and its screening of the sheet's gap isn't included.", "A stack has a gap if r²SCAN gives it over 0.3 eV at its one k-point. The others are averaged in, and the mean is unsound if they are the majority.", "By our own rule, a cell is partly crystallised if its cations' strongest Bragg peak is over half a perfect crystal's. Glassy ones have 0.15 to 0.4 of it, and some lie between.", "The hybrid's gaps of these glasses can miss those of real films by about 2 eV either way. Silica's is 9.9 eV against a measured 8.9 (Afanas'ev and Stesmans, 2000).", "The quick quench leaves defects in some films, such as molecules of water, or silicon with under four anions."], "against_photoemission": "This very pair wasn't compared. In the check's TiO₂ on monolayer MoS₂, the barrier for holes is within 0.1 eV of one group's measured value. In the check's TiO₂ on multilayer MoS₂, the barrier for holes is 2.49 eV above one group's measured value. Those two groups' measurements conflict by about 2.5 eV, once the calculated change with thickness is allowed for. This design may miss by another amount.", "this_stack": {"electron_barrier_ev": 0.734, "hole_barrier_ev": 1.984, "r2scan_gap_at_one_k_point_ev": 1.925}, "mean_of_all_stacks": {"electron_barrier_ev": 0.654, "hole_barrier_ev": 2.063, "percent_with_a_gap": 100.0}, "partly_crystallised": false, "strongest_bragg_peak_of_the_cations": 0.226, "closest_pair_across_without_hydrogen": {"atoms": "S–O", "angstrom": 2.96}, "hydrogens_on_no_anion": 0, "oxygens_with_two_or_more_hydrogens": 1, "quench_ps": 14.4, "structure_from_learned_potential": {"lattice_angstrom": [[11.0, 0.0, 0.0], [-5.5, 9.526, 0.0], [0.0, 0.0, 24.753]], "sites_fractional": [["Mo", 0.1638, 0.6644, 0.0658], ["S", 0.8314, 0.3312, 0.003], ["S", 0.8307, 0.3303, 0.1283], ["Mo", 0.3308, 0.9983, 0.0661], ["S", 0.9979, 0.6651, 0.0031], ["S", 0.9979, 0.6649, 0.1289], ["Mo", 0.1636, 0.1641, 0.0661], ["S", 0.8316, 0.8305, 0.0025], ["S", 0.8319, 0.8304, 0.127], ["Mo", 0.3301, 0.4974, 0.066], ["S", 0.9986, 0.1647, 0.0027], ["S", 0.9963, 0.1639, 0.1285], ["Mo", 0.4973, 0.8317, 0.0652], ["S", 0.1643, 0.4979, 0.0029], ["S", 0.163, 0.4976, 0.1284], ["Mo", 0.4967, 0.33, 0.0663], ["S", 0.1646, 0.9984, 0.0032], ["S", 0.1637, 0.9978, 0.1288], ["Mo", 0.6644, 0.6639, 0.0653], ["S", 0.3305, 0.3307, 0.0035], ["S", 0.3301, 0.3311, 0.129], ["Mo", 0.8312, 0.998, 0.0651], ["S", 0.4971, 0.6639, 0.0029], ["S", 0.4983, 0.6657, 0.1282], ["Mo", 0.6632, 0.1646, 0.0651], ["S", 0.3304, 0.832, 0.0029], ["S", 0.3311, 0.8315, 0.1286], ["Mo", 0.8317, 0.4976, 0.0659], ["S", 0.4961, 0.1645, 0.0031], ["S", 0.4978, 0.1644, 0.1287], ["Mo", 0.9987, 0.8312, 0.0655], ["S", 0.6637, 0.4956, 0.0037], ["S", 0.6644, 0.4982, 0.1285], ["Mo", 0.9976, 0.3306, 0.0655], ["S", 0.664, 0.9981, 0.0022], ["S", 0.6637, 0.9989, 0.1272], ["O", 0.2778, 0.9992, 0.6396], ["O", 0.479, 0.2204, 0.7028], ["O", 0.0373, 0.9893, 0.6778], ["O", 0.022, 0.0479, 0.3199], ["O", 0.2258, 0.6854, 0.3128], ["O", 0.7515, 0.9874, 0.5863], ["O", 0.1317, 0.6864, 0.7933], ["Hf", 0.9432, 0.2716, 0.732], ["Ti", 0.3614, 0.4961, 0.7551], ["O", 0.1535, 0.782, 0.6998], ["O", 0.2386, 0.1525, 0.5384], ["O", 0.9354, 0.6811, 0.4887], ["O", 0.4104, 0.94, 0.7343], ["O", 0.2486, 0.4928, 0.2461], ["Ti", 0.1117, 0.6649, 0.4794], ["O", 0.2906, 0.6679, 0.4905], ["Ti", 0.6708, 0.6248, 0.7464], ["Ti", 0.0461, 0.2855, 0.591], ["O", 0.1377, 0.1714, 0.4194], ["O", 0.1953, 0.623, 0.6452], ["O", 0.511, 0.8903, 0.4473], ["Ti", 0.8115, 0.7535, 0.471], ["O", 0.7769, 0.9479, 0.2216], ["O", 0.0026, 0.4708, 0.4692], ["Ti", 0.5853, 0.2987, 0.4381], ["O", 0.8389, 0.0177, 0.4025], ["O", 0.08, 0.6374, 0.5555], ["O", 0.9594, 0.5061, 0.7217], ["O", 0.6795, 0.5509, 0.3003], ["Ti", 0.7368, 0.9871, 0.2891], ["Ti", 0.5001, 0.8142, 0.7018], ["Ti", 0.1577, 0.5973, 0.718], ["O", 0.2223, 0.4285, 0.5693], ["Ti", 0.1573, 0.1281, 0.7297], ["Hf", 0.0049, 0.1946, 0.3653], ["Ti", 0.1621, 0.7993, 0.3432], ["O", 0.9625, 0.9408, 0.4884], ["O", 0.5811, 0.0164, 0.2592], ["O", 0.9473, 0.6493, 0.6377], ["Ti", 0.6956, 0.4124, 0.3285], ["O", 0.0167, 0.1395, 0.7584], ["Ti", 0.4093, 0.9241, 0.5099], ["Ti", 0.5161, 0.0664, 0.3273], ["O", 0.4833, 0.3604, 0.6002], ["O", 0.8407, 0.7795, 0.7502], ["O", 0.8756, 0.3225, 0.7989], ["Ti", 0.8691, 0.0351, 0.5222], ["Ti", 0.7381, 0.1243, 0.6322], ["O", 0.8653, 0.2546, 0.4118], ["O", 0.3114, 0.3097, 0.748], ["O", 0.6051, 0.9613, 0.3491], ["O", 0.6912, 0.4959, 0.6989], ["O", 0.2338, 0.8781, 0.4785], ["O", 0.8226, 0.0754, 0.6894], ["O", 0.1918, 0.0068, 0.7709], ["O", 0.4261, 0.6009, 0.3468], ["Ti", 0.432, 0.3426, 0.673], ["Ti", 0.2289, 0.8669, 0.7619], ["O", 0.1522, 0.4398, 0.7522], ["O", 0.753, 0.6731, 0.5487], ["O", 0.2407, 0.3135, 0.3319], ["O", 0.0238, 0.7899, 0.3012], ["O", 0.2464, 0.2196, 0.6538], ["O", 0.7187, 0.3158, 0.4965], ["O", 0.6416, 0.8122, 0.7325], ["Ti", 0.8922, 0.6329, 0.5646], ["O", 0.8693, 0.2659, 0.5762], ["Hf", 0.6457, 0.7701, 0.5833], ["O", 0.6798, 0.6338, 0.8859], ["Ti", 0.1538, 0.7876, 0.6218], ["O", 0.4755, 0.7168, 0.6362], ["Hf", 0.3165, 0.6497, 0.5767], ["O", 0.7427, 0.0887, 0.4912], ["Ti", 0.879, 0.2889, 0.4913], ["O", 0.4722, 0.5976, 0.5424], ["O", 0.0928, 0.4171, 0.3615], ["O", 0.0057, 0.0984, 0.5873], ["O", 0.5736, 0.2419, 0.2996], ["Hf", 0.3648, 0.3761, 0.533], ["O", 0.8248, 0.7327, 0.3977], ["O", 0.748, 0.8267, 0.318], ["Ti", 0.4513, 0.0647, 0.6693], ["O", 0.5034, 0.8278, 0.5436], ["O", 0.7884, 0.2823, 0.6799], ["O", 0.7676, 0.4462, 0.5891], ["Ti", 0.4988, 0.7296, 0.4762], ["O", 0.0985, 0.9088, 0.392], ["Ti", 0.1441, 0.0519, 0.6042], ["O", 0.4825, 0.1038, 0.517], ["Ti", 0.6965, 0.0498, 0.4159], ["O", 0.5175, 0.5707, 0.797], ["O", 0.4803, 0.5267, 0.6972], ["O", 0.5319, 0.4059, 0.3835], ["O", 0.8806, 0.454, 0.3187], ["Hf", 0.6224, 0.6422, 0.3573], ["Hf", 0.1708, 0.0273, 0.4594], ["Ti", 0.3311, 0.3152, 0.4018], ["O", 0.0617, 0.8659, 0.5817], ["O", 0.5844, 0.1717, 0.6119], ["O", 0.9415, 0.5278, 0.8879], ["Ti", 0.9496, 0.4596, 0.385], ["O", 0.352, 0.6725, 0.7402], ["O", 0.5665, 0.9794, 0.6599], ["O", 0.8652, 0.1602, 0.304], ["O", 0.7558, 0.5452, 0.8025], ["Ti", 0.8483, 0.9107, 0.6996], ["O", 0.3316, 0.9651, 0.3325], ["O", 0.7126, 0.845, 0.5022], ["O", 0.597, 0.6604, 0.4397], ["O", 0.3146, 0.8412, 0.5802], ["Ti", 0.253, 0.5384, 0.3169], ["Ti", 0.8195, 0.4679, 0.6664], ["Hf", 0.9264, 0.5169, 0.81], ["O", 0.5861, 0.1491, 0.4001], ["O", 0.0496, 0.3251, 0.6592], ["O", 0.5324, 0.3692, 0.5011], ["O", 0.7677, 0.7903, 0.6467], ["Ti", 0.9462, 0.873, 0.3418], ["O", 0.7577, 0.4279, 0.4037], ["O", 0.0787, 0.6554, 0.4], ["O", 0.3332, 0.4189, 0.4569], ["Ti", 0.6004, 0.2922, 0.5558], ["O", 0.3678, 0.1802, 0.4306], ["O", 0.0043, 0.2243, 0.5048], ["H", 0.7574, 0.8529, 0.2169], ["H", 0.2398, 0.2466, 0.3062], ["H", 0.2671, 0.4211, 0.2333], ["H", 0.5956, 0.0693, 0.2265], ["H", 0.7344, 0.5741, 0.8383], ["H", 0.6521, 0.5767, 0.9181], ["H", 0.9208, 0.4596, 0.9157], ["H", 0.5945, 0.6115, 0.8662]]}, "structure_after_r2scan": {"lattice_angstrom": [[11.0, 0.0, 0.0], [-5.5, 9.526, 0.0], [0.0, 0.0, 24.753]], "sites_fractional": [["Mo", 0.1319, 0.6325, 0.0662], ["S", 0.7991, 0.3001, 0.0028], ["S", 0.7989, 0.2986, 0.129], ["Mo", 0.2986, 0.9656, 0.0662], ["S", 0.9657, 0.6337, 0.0037], ["S", 0.9659, 0.6327, 0.1297], ["Mo", 0.1319, 0.1326, 0.0659], ["S", 0.7994, 0.7992, 0.0028], ["S", 0.798, 0.798, 0.128], ["Mo", 0.2985, 0.466, 0.066], ["S", 0.9659, 0.1326, 0.0024], ["S", 0.9654, 0.1329, 0.1286], ["Mo", 0.465, 0.7991, 0.0654], ["S", 0.1323, 0.4665, 0.0027], ["S", 0.1311, 0.4651, 0.1289], ["Mo", 0.4649, 0.2986, 0.0664], ["S", 0.132, 0.9656, 0.0031], ["S", 0.1322, 0.9663, 0.1294], ["Mo", 0.6315, 0.632, 0.0656], ["S", 0.2989, 0.2992, 0.0031], ["S", 0.2981, 0.2994, 0.1294], ["Mo", 0.7989, 0.9663, 0.0655], ["S", 0.4649, 0.632, 0.0025], ["S", 0.4655, 0.6331, 0.1288], ["Mo", 0.6317, 0.1326, 0.0655], ["S", 0.2978, 0.799, 0.0028], ["S", 0.2992, 0.799, 0.1292], ["Mo", 0.7994, 0.4664, 0.0664], ["S", 0.4644, 0.1323, 0.0029], ["S", 0.4656, 0.132, 0.1293], ["Mo", 0.9659, 0.7993, 0.0663], ["S", 0.6318, 0.4643, 0.0036], ["S", 0.6319, 0.466, 0.1293], ["Mo", 0.9657, 0.2991, 0.0655], ["S", 0.6319, 0.966, 0.0023], ["S", 0.6315, 0.9658, 0.1279], ["O", 0.2864, 0.008, 0.64], ["O", 0.4884, 0.2292, 0.703], ["O", 0.0453, 0.998, 0.6774], ["O", 0.0317, 0.0594, 0.3205], ["O", 0.2336, 0.694, 0.3137], ["O", 0.7595, 0.9952, 0.5864], ["O", 0.138, 0.6929, 0.7933], ["Hf", 0.9516, 0.279, 0.7321], ["Ti", 0.3685, 0.5041, 0.755], ["O", 0.1622, 0.7904, 0.6998], ["O", 0.2473, 0.1626, 0.5381], ["O", 0.9455, 0.6926, 0.4889], ["O", 0.418, 0.9481, 0.7339], ["O", 0.2611, 0.5031, 0.2461], ["Ti", 0.1209, 0.6756, 0.4791], ["O", 0.2987, 0.6765, 0.4903], ["Ti", 0.6789, 0.6336, 0.7462], ["Ti", 0.0555, 0.2961, 0.5912], ["O", 0.1472, 0.1809, 0.4194], ["O", 0.2046, 0.6329, 0.645], ["O", 0.5202, 0.8991, 0.4474], ["Ti", 0.8214, 0.7647, 0.4711], ["O", 0.7994, 0.9681, 0.2226], ["O", 0.01, 0.4815, 0.4695], ["Ti", 0.5935, 0.3089, 0.4371], ["O", 0.8494, 0.0285, 0.404], ["O", 0.0896, 0.6481, 0.5559], ["O", 0.9676, 0.5156, 0.7214], ["O", 0.6906, 0.5611, 0.3008], ["Ti", 0.7475, 0.997, 0.289], ["Ti", 0.5073, 0.8224, 0.7017], ["Ti", 0.1652, 0.6047, 0.7176], ["O", 0.232, 0.438, 0.5695], ["Ti", 0.1665, 0.1362, 0.7296], ["Hf", 0.0139, 0.2057, 0.3659], ["Ti", 0.1719, 0.8097, 0.3433], ["O", 0.9723, 0.952, 0.4884], ["O", 0.5883, 0.0197, 0.2596], ["O", 0.9557, 0.6571, 0.638], ["Ti", 0.7085, 0.422, 0.3275], ["O", 0.0272, 0.149, 0.7584], ["Ti", 0.4201, 0.9341, 0.5099], ["Ti", 0.5265, 0.0752, 0.3274], ["O", 0.4908, 0.3669, 0.6002], ["O", 0.8488, 0.789, 0.7504], ["O", 0.8836, 0.3299, 0.7979], ["Ti", 0.8766, 0.045, 0.5218], ["Ti", 0.7478, 0.1345, 0.6322], ["O", 0.8749, 0.2657, 0.4118], ["O", 0.3203, 0.3183, 0.7479], ["O", 0.6142, 0.9698, 0.35], ["O", 0.6963, 0.5049, 0.6973], ["O", 0.2441, 0.888, 0.4786], ["O", 0.8316, 0.0834, 0.6894], ["O", 0.2015, 0.0145, 0.7705], ["O", 0.4356, 0.6107, 0.3469], ["Ti", 0.4421, 0.3521, 0.6735], ["Ti", 0.238, 0.8745, 0.7624], ["O", 0.1601, 0.4477, 0.7519], ["O", 0.7627, 0.6833, 0.5489], ["O", 0.2505, 0.3251, 0.3318], ["O", 0.0334, 0.8006, 0.3014], ["O", 0.2548, 0.227, 0.6543], ["O", 0.7272, 0.3257, 0.4958], ["O", 0.6481, 0.8199, 0.7327], ["Ti", 0.9024, 0.6424, 0.5646], ["O", 0.8777, 0.2735, 0.5757], ["Hf", 0.6542, 0.7785, 0.5831], ["O", 0.6728, 0.6148, 0.8877], ["Ti", 0.1628, 0.7976, 0.6218], ["O", 0.484, 0.7264, 0.6359], ["Hf", 0.3248, 0.6591, 0.5766], ["O", 0.7506, 0.0985, 0.4915], ["Ti", 0.8879, 0.2986, 0.4907], ["O", 0.4813, 0.6066, 0.5421], ["O", 0.1031, 0.4277, 0.3621], ["O", 0.0154, 0.1097, 0.5874], ["O", 0.5867, 0.2503, 0.2991], ["Hf", 0.3747, 0.3866, 0.5329], ["O", 0.8348, 0.7435, 0.398], ["O", 0.756, 0.8366, 0.319], ["Ti", 0.4607, 0.0738, 0.6691], ["O", 0.5117, 0.836, 0.5432], ["O", 0.7969, 0.2911, 0.6798], ["O", 0.7766, 0.4556, 0.589], ["Ti", 0.5059, 0.7366, 0.476], ["O", 0.1082, 0.919, 0.3923], ["Ti", 0.1536, 0.0628, 0.6041], ["O", 0.4906, 0.1145, 0.5171], ["Ti", 0.7046, 0.0584, 0.4157], ["O", 0.5262, 0.5797, 0.7963], ["O", 0.4853, 0.5352, 0.6966], ["O", 0.5408, 0.4152, 0.384], ["O", 0.8938, 0.4667, 0.3181], ["Hf", 0.6322, 0.6514, 0.3576], ["Hf", 0.1809, 0.0373, 0.4595], ["Ti", 0.3389, 0.3241, 0.4016], ["O", 0.0705, 0.8754, 0.582], ["O", 0.5942, 0.1798, 0.6116], ["O", 0.9427, 0.5264, 0.8868], ["Ti", 0.96, 0.4704, 0.3849], ["O", 0.3589, 0.6806, 0.7405], ["O", 0.577, 0.9896, 0.6608], ["O", 0.8716, 0.1708, 0.3059], ["O", 0.7617, 0.5513, 0.8013], ["Ti", 0.8569, 0.9192, 0.6994], ["O", 0.3414, 0.9757, 0.3333], ["O", 0.7213, 0.8547, 0.5021], ["O", 0.6067, 0.6695, 0.4399], ["O", 0.3243, 0.8513, 0.5799], ["Ti", 0.2635, 0.5482, 0.3168], ["Ti", 0.827, 0.4768, 0.6661], ["Hf", 0.933, 0.5238, 0.8092], ["O", 0.5949, 0.1579, 0.4004], ["O", 0.0575, 0.3366, 0.6591], ["O", 0.5411, 0.3779, 0.5007], ["O", 0.7734, 0.7963, 0.6474], ["Ti", 0.9563, 0.8842, 0.3419], ["O", 0.768, 0.438, 0.4026], ["O", 0.0886, 0.667, 0.4007], ["O", 0.342, 0.4281, 0.457], ["Ti", 0.6089, 0.3002, 0.5552], ["O", 0.377, 0.1892, 0.4302], ["O", 0.0131, 0.234, 0.5037], ["H", 0.7773, 0.8754, 0.2113], ["H", 0.2455, 0.259, 0.3048], ["H", 0.3037, 0.4518, 0.2318], ["H", 0.6033, 0.0714, 0.2265], ["H", 0.7317, 0.5686, 0.8378], ["H", 0.64, 0.5485, 0.9172], ["H", 0.9289, 0.4614, 0.9151], ["H", 0.5905, 0.6016, 0.868]]}, "definitions": "The barrier for holes is the channel's valence edge less the insulator's, and that for electrons is the insulator's conduction edge less the channel's. By our own rule, the glass's valence edge passes over one filled level for every 20 anions, which in oxides usually puts it 0.2 to 0.7 eV under the highest, and with nitrogen can put it further. Its conduction edge passes over up to as many empty levels that are spread over fewer than ten atoms.", "run_times": ["r²SCAN and HSE06 on the channel in our DFT code, 2 runs (3 to 12 atoms): 8 to 30 s each on 16 vCPUs (AMD EPYC, Intel Xeon).", "melt, quench and vibrations of the glass with PET-MAD, 6 runs (105 atoms): 1,801 to 2,863 s each on 4 vCPUs (AMD EPYC).", "r²SCAN relaxation of the glass in our DFT code, 6 runs (105 atoms): 238 to 705 s each on 16 vCPUs (AMD EPYC, Intel Xeon).", "levels of the glass in our DFT code, once with HSE06 and twice with dielectric-dependent PBE0, 6 runs (105 atoms): 349 to 1,155 s each on 16 vCPUs (AMD EPYC, Intel Xeon).", "melt and quench of the film with PET-MAD, 16 runs (132 atoms): 1,575 to 3,360 s each on 4 vCPUs (AMD EPYC).", "relaxation of the sheet on the film with PET-MAD and D3, 16 runs (168 atoms): 433 to 799 s each on 4 vCPUs (AMD EPYC).", "r²SCAN+rVV10 relaxation of the stack in our DFT code, 16 runs (168 atoms): 80 to 182 s each on 16 vCPUs (AMD EPYC, Intel Xeon)."]}